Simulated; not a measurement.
{"formula": "HgInSBr", "space_group": "P3m1", "property": "one free layer's structure and bands, and the energy to peel it off the crystal", "method": {"name": "r²SCAN+rVV10", "program": "dft", "known_error": "In our tests its exfoliation energies lay within the wide scatter of measurements for three crystals and 35% under the one measurement for a fourth, the gaps of 11 monolayers were on average a fifth narrower than tunnelling spectra give on a substrate (which itself narrows them), and the ionisation energies of three dichalcogenides were within 0.15 eV of the usual values on a substrate, so that with the narrow gaps their affinities came out 0.4 to 0.6 eV too large, while wide-gap BN's ionisation energy was 1.5 eV too small."}, "notes": ["A layer's two faces differ, and the crystal's layers all point one way, so the free layer's energy includes that of the field across it, which the crystal lacks.", "The layer is polar, so its ionisation energies and affinities are for its lower face and then its upper one, by the heights in its structure.", "The layer's values leave out spin–orbit coupling, which can narrow a gap by several tenths of an eV, and move its edges, where they have Hg states.", "The shortest contact between the crystal's layers is S–Br.", "The layer was relaxed with about 14 Å of vacuum between its images, keeping its symmetry, and wasn't tested for distortions or unstable vibrations. Its cell is converged to about 0.3% by its stress, with any steps made between relaxations in fixed cells.", "The space group and the ground state are the bulk crystal's, as are the sizes of the errors in the later notes, though their warnings about the method hold for the layer too.", "The remaining notes are on the crystal's structure and ground state.", "The gap in r²SCAN+rVV10 is typically 20 to 30% too narrow, by our tests."], "caution": "Some of these results are doubtful; see the notes after them.", "values": {"exfoliation_energy_meV_per_Å2": 14.9, "exfoliation_energy_meV_per_atom": 49, "exfoliation_energy_from_a_better_stacking_meV_per_Å2": 15.2, "layer_band_gap_eV": 2.34, "layer_gap_is_direct": false, "layer_least_direct_gap_eV": 2.5, "layer_valence_top_at": "a point 0.4 of the way from Γ to K", "layer_conduction_bottom_at": "Γ", "layer_ionisation_energy_eV": [7.3, 6.77], "layer_electron_affinity_eV": [4.96, 4.43], "layer_step_in_vacuum_level_eV": 0.53, "layer_magnetic_order": "none", "layer_thickness_between_outermost_nuclei_Å": 5.49, "layer_strain_when_freed_percent": -0.3, "layer_spacing_in_the_crystal_Å": 8.53, "shortest_contact_between_layers_Å": 3.78}, "structure": {"free_layer": {"layer_group_in_its_standard_setting": "p3m1", "cell": {"a": 3.89, "b": 3.89, "gamma": 120.0}, "columns": ["element", "x", "y", "height_Å"], "atoms": [["Hg", 0.0, 0.0, -1.052], ["In", 0.0, 0.0, 1.594], ["S", 0.6667, 0.3333, 2.747], ["Br", 0.3333, 0.6667, -2.747]], "relaxed_in": "r²SCAN+rVV10"}, "bulk_crystal": {"cell": {"a": 3.901, "c": 8.527}, "sites": [["Hg", "1a", 0, 0, 0], ["In", "1a", 0, 0, 0.3107], ["S", "1b", "1/3", "2/3", 0.4432], ["Br", "1c", "2/3", "1/3", 0.7998]], "relaxed_in": "r²SCAN+rVV10", "starting_structure": "a calculated one from the Alexandria database"}}, "ground_state": {"method": "r²SCAN+rVV10", "program": "dft", "energy_above_hull_meV_per_atom": 68, "magnetic_order": "none"}, "notes_on_the_results": {"notes": ["By an estimate from runs of rigid layers, the crystal would gain 0.3 meV/Å² by sliding its layers to another stacking.", "Where the edges lie is less sure than the gap, since other valleys may come close.", "The layer's gap in HSE06 isn't given, since that is set up only for a layer with a gap of its own whose two faces' vacuum levels differ by under 0.5 eV.", "In the DFT code's r²SCAN+rVV10, with no dipole correction, the layer's gap is 2.31 eV with spin–orbit coupling and 2.34 eV without. Without the dipole correction, the field of the layer's images can move both these results, so neither can be set against the 2.34 eV that it has with that correction.", "The gap with spin–orbit coupling isn't given as a value, since its run lacks a dipole correction."]}, "run_times": {"this_property": ["r²SCAN+rVV10 single point, 7 runs (4 atoms): from 3 s (25 k-points, cell with vacuum) to 14 s (144 k-points) on 4 vCPUs, summing to 75 s.", "r²SCAN+rVV10 relaxation in a fixed cell, 3 runs (4 atoms, 36 k-points, cell with vacuum): from 10 s to 15 s (both of those: 4 steps) on 4 vCPUs (Intel Xeon), summing to 36 s.", "r²SCAN+rVV10 single point with band energies, 4 runs (4 atoms, 36 k-points, cell with vacuum): from 18 s to 36 s (both of those: bands at 56 k-points) on 4 vCPUs (Intel Xeon), summing to 1.8 min.", "r²SCAN+rVV10+SOC single point with band energies (4 atoms, 25 k-points, bands at 10 k-points, cell with vacuum): 7 s on 4 vCPUs (AMD EPYC).", "Together these used 15 vCPU-minutes."]}}